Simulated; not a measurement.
{"material": "amorphous SiO₂/largely crystalline HfO₂ with an oxide layer of 50% Ba and 50% Te", "family": "dipole layers between amorphous silica and largely crystalline hafnia", "design": {"dopant": "Te", "codopant": "Ba", "share": 50}, "added_cations_1e14_per_cm2": {"Ba": 3.63, "Te": 3.63}, "method": "Learned potentials made this structure. NEP89 quenched the two films, and PET-MAD relaxed them, and then, with every mass set to 25 u, melted the middle of the stack at 5000 K, held it at 3200 K for 4.5 ps, cooled it to 1400 K in 9 ps and then to 100 K, and relaxed it. r²SCAN at 500 eV (PAW, Γ point, dipole correction) then relaxed it for up to 12 steps, towards 0.12 eV/Å. Atoms tagged 0 stayed where the potentials put them, and those tagged 2 moved as one body. The undoped stacks' and crystalline oxides' values were calculated beforehand in the DFT code, with the same PAW files. A threshold shift is the vacuum step of a blank, which is the same stack with a layer of HfO₂, less this stack's.", "check_against_measurements": "This method missed its check: for six elements, differences between mean shifts were 0.32 V off, where 0.25 was allowed and predicting no change gives 0.44. That supports a large change's direction, and not its size. The other quantities are unchecked. No measured shift was compared for Ba. No measured shift was compared for Te.", "limits": "There is no silicon channel, gate metal or fixed charge, and the layer was put at the interface by hand. The potentials have no explicit long-range electrostatics. PET-MAD's energies favour large dipoles more than r²SCAN's do, so it probably exaggerates differences between layers. The slab's free faces can set its gap. The melt's height is fixed by an assumed volume for each oxide, which the added thickness mostly repeats.", "note": "This is one small glass. Its step scatters from glass to glass by 0.6 to 1.2 V, depending on the layer, so only the mean of many is a prediction. A state's shares are as the DFT code divides it among the atoms, and another division would give other shares.", "zero_of_the_shifts": "The blank only adds HfO₂ to HfO₂, which should shift nothing, yet its vacuum step lies 0.26 ± 0.05 V from that of the stack with no layer, for an unknown cause. So the zero of these shifts is unsure by about that much, and those from the blank were mostly more negative than the measured ones.", "threshold_shift_of_all_cells_V": {"mean": -1.042, "standard_error": 0.08, "cells": 127, "mean_from_the_stack_with_no_layer": -0.766}, "r2SCAN": {"vacuum_step_hafnia_less_silica_eV": 0.618, "slab_gap_eV": 3.205, "highest_filled_state_shares": {"Si": 0.0, "O": 0.96, "Hf": 0.04, "Te": 0.0, "Ba": 0.0}, "lowest_empty_state_shares": {"Si": 0.02, "O": 0.47, "Hf": 0.04, "Te": 0.46, "Ba": 0.01}, "threshold_shift_V": -2.639, "largest_force_left_eV_per_angstrom": 0.087, "dopants": {"Ba": {"effective_coordination_number": 5.57, "oxygen_bond_angstrom": 2.718, "share_of_its_oxygens_on_Si": 0.5, "share_of_its_oxygens_on_Hf": 0.54}, "Te": {"effective_coordination_number": 3.19, "oxygen_bond_angstrom": 1.924, "share_of_its_oxygens_on_Si": 0.5, "share_of_its_oxygens_on_Hf": 0.33}}, "Si_O_Si_bridges": 41, "oxygens_on_one_Si": 14, "O_O_bonds": 0}, "structure_from_the_learned_potentials": {"cell_angstrom": [10.5, 10.5, 30.0], "elements": "Si O O Si O O Si O O O O O O O O O O O Si Si O Si O O O O Si Si O O Si O O Si Si O Si O Si Si O O O O Si Si O O O O O O O Si Si O O O Si Si Si O O Si O O O Si O O O Si O Hf Hf O Hf O O O Hf O O Hf O O O O O O Hf Hf Hf O O O O Hf O Hf Hf O O Hf Hf O O Hf O Hf Hf O Hf O Hf O Hf O O O O O Hf O O Hf O O O Hf O O O O O O O O O O O Hf O Hf Te Ba Ba O O Te Te O O O O O O O Ba O O Ba O Te", "tags": "11011001011100100110111101100100010001010000011110010010001101101000101011122212211221222112121122221112122112222112111122112212112121122122111211111111111111111111", "positions_angstrom": [[2.841, 9.452, 11.063], [3.222, 6.594, 9.868], [6.627, 9.704, 5.437], [9.894, 2.066, 13.628], [7.8, 6.27, 12.192], [6.718, 4.893, 7.631], [4.509, 2.993, 8.344], [5.923, 2.852, 9.177], [7.6, 8.615, 7.729], [3.184, 2.802, 12.48], [5.281, 6.228, 11.443], [7.419, 6.447, 14.808], [5.556, 5.339, 5.294], [1.045, 4.351, 5.954], [5.362, 9.091, 14.302], [8.348, 3.036, 8.294], [1.243, 9.675, 5.568], [7.27, 4.812, 10.208], [3.311, 4.198, 13.287], [0.204, 8.68, 6.344], [5.502, 3.281, 16.186], [4.797, 8.967, 15.819], [3.953, 9.764, 9.903], [1.344, 9.268, 10.386], [4.457, 6.346, 7.413], [8.558, 1.726, 12.839], [3.721, 6.612, 11.414], [7.862, 9.688, 6.514], [9.864, 2.401, 6.257], [9.133, 9.161, 9.873], [4.021, 10.445, 8.454], [7.293, 3.114, 5.846], [2.915, 6.08, 5.32], [0.521, 2.272, 9.647], [3.371, 5.82, 8.476], [4.822, 3.277, 6.764], [7.117, 3.914, 8.874], [6.982, 7.521, 9.97], [1.555, 5.878, 6.21], [6.805, 6.241, 10.925], [3.652, 4.265, 8.893], [3.831, 10.454, 5.333], [1.917, 5.953, 7.791], [3.85, 1.557, 8.543], [6.113, 4.17, 6.292], [2.149, 1.654, 12.028], [9.263, 6.672, 8.994], [2.348, 4.124, 14.572], [9.731, 9.253, 19.069], [1.891, 1.73, 6.186], [5.171, 9.845, 7.472], [1.883, 1.95, 10.461], [8.015, 0.734, 7.002], [0.844, 2.901, 6.691], [8.37, 7.012, 13.55], [9.223, 9.119, 5.836], [2.683, 10.059, 7.618], [0.941, 3.118, 8.304], [0.127, 9.65, 9.372], [8.298, 7.913, 9.058], [2.395, 0.167, 6.131], [2.928, 5.481, 12.297], [9.981, 3.742, 13.858], [8.362, 2.306, 6.823], [10.446, 0.768, 9.221], [4.749, 7.971, 5.414], [0.517, 7.113, 5.953], [4.431, 6.442, 5.799], [3.457, 8.108, 16.059], [0.293, 8.938, 7.951], [9.976, 3.07, 10.515], [5.069, 9.499, 5.873], [7.744, 0.103, 17.025], [0.585, 0.518, 19.535], [9.363, 1.154, 16.9], [3.733, 9.206, 22.887], [4.85, 7.458, 23.176], [6.215, 0.455, 24.648], [0.448, 3.53, 16.468], [3.732, 5.711, 22.887], [4.848, 0.457, 23.173], [7.464, 7.306, 20.262], [6.972, 9.947, 19.759], [7.514, 9.2, 24.276], [3.733, 2.209, 22.885], [1.294, 7.766, 17.465], [8.983, 5.704, 22.888], [6.26, 2.201, 22.69], [8.658, 0.451, 24.698], [9.656, 6.03, 18.923], [8.532, 5.72, 20.639], [2.265, 9.205, 24.28], [0.476, 7.579, 19.232], [3.409, 3.959, 24.7], [6.636, 5.539, 17.313], [5.595, 1.606, 14.002], [8.658, 3.949, 24.697], [4.848, 3.96, 23.173], [8.663, 7.453, 24.704], [7.51, 2.2, 24.274], [6.078, 10.223, 18.086], [9.872, 7.425, 21.098], [2.806, 0.172, 12.116], [2.262, 2.207, 24.276], [2.504, 9.305, 17.46], [0.966, 3.957, 24.649], [8.985, 9.2, 22.887], [3.558, 9.212, 20.7], [4.544, 7.617, 21.079], [10.102, 7.452, 23.179], [10.098, 3.952, 23.174], [1.014, 9.196, 22.696], [7.513, 5.701, 24.276], [9.871, 0.26, 21.08], [8.454, 9.1, 20.661], [3.414, 7.459, 24.706], [9.869, 4.022, 18.253], [7.864, 4.204, 19.398], [4.182, 9.201, 18.771], [4.88, 4.385, 13.695], [6.261, 9.199, 22.692], [6.221, 7.453, 24.65], [4.098, 2.28, 20.118], [2.437, 1.543, 19.455], [6.216, 3.955, 24.648], [2.262, 5.708, 24.279], [5.63, 1.628, 18.636], [1.01, 2.201, 22.692], [3.412, 3.891, 21.084], [6.513, 3.436, 18.021], [6.261, 5.702, 22.691], [1.017, 0.234, 17.375], [1.011, 5.701, 22.694], [10.008, 1.981, 18.705], [2.035, 6.632, 20.099], [3.409, 0.458, 24.698], [8.982, 2.2, 22.884], [1.795, 9.302, 19.634], [0.971, 7.452, 24.655], [0.967, 0.457, 24.649], [10.156, 4.307, 21.028], [1.663, 4.815, 20.732], [9.886, 1.277, 15.033], [10.099, 0.451, 23.174], [6.921, 10.18, 13.759], [2.89, 2.514, 16.764], [10.338, 5.535, 10.96], [1.272, 4.216, 18.882], [6.002, 8.438, 16.826], [6.261, 3.256, 14.457], [7.896, 6.728, 16.65], [3.278, 8.103, 11.86], [4.309, 10.417, 16.507], [9.252, 5.314, 16.456], [8.281, 2.848, 17.079], [0.801, 1.668, 12.893], [9.876, 6.488, 13.669], [8.178, 8.602, 13.489], [4.633, 6.471, 18.835], [4.704, 3.866, 18.838], [4.478, 0.455, 21.048], [7.901, 1.077, 10.545], [6.444, 10.192, 12.007], [0.35, 4.916, 15.111]]}, "structure_after_r2SCAN": {"cell_angstrom": [10.5, 10.5, 30.0], "elements": "Si O O Si O O Si O O O O O O O O O O O Si Si O Si O O O O Si Si O O Si O O Si Si O Si O Si Si O O O O Si Si O O O O O O O Si Si O O O Si Si Si O O Si O O O Si O O O Si O Hf Hf O Hf O O O Hf O O Hf O O O O O O Hf Hf Hf O O O O Hf O Hf Hf O O Hf Hf O O Hf O Hf Hf O Hf O Hf O Hf O O O O O Hf O O Hf O O O Hf O O O O O O O O O O O Hf O Hf Te Ba Ba O O Te Te O O O O O O O Ba O O Ba O Te", "tags": "11011001011100100110111101100100010001010000011110010010001101101000101011122212211221222112121122221112122112222112111122112212112121122122111211111111111111111111", "positions_angstrom": [[2.861, 9.442, 11.064], [3.249, 6.581, 9.877], [6.627, 9.704, 5.437], [10.029, 2.107, 13.702], [7.84, 6.309, 12.203], [6.718, 4.893, 7.631], [4.509, 2.993, 8.344], [5.922, 2.857, 9.172], [7.6, 8.615, 7.729], [3.277, 2.807, 12.493], [5.317, 6.23, 11.441], [7.57, 6.478, 14.841], [5.556, 5.339, 5.294], [1.045, 4.351, 5.954], [5.566, 9.138, 14.35], [8.348, 3.036, 8.294], [1.243, 9.675, 5.568], [7.28, 4.815, 10.209], [3.415, 4.192, 13.326], [0.204, 8.68, 6.344], [5.746, 3.196, 16.205], [5.03, 9.003, 15.884], [3.963, 9.747, 9.89], [1.363, 9.257, 10.384], [4.457, 6.346, 7.413], [8.672, 1.805, 12.931], [3.757, 6.602, 11.426], [7.862, 9.688, 6.514], [9.864, 2.401, 6.257], [9.14, 9.193, 9.864], [4.021, 10.445, 8.454], [7.293, 3.114, 5.846], [2.915, 6.08, 5.32], [0.565, 2.275, 9.66], [3.371, 5.82, 8.476], [4.822, 3.277, 6.764], [7.117, 3.914, 8.874], [6.997, 7.529, 9.971], [1.555, 5.878, 6.21], [6.844, 6.257, 10.94], [3.652, 4.265, 8.893], [3.831, 10.454, 5.333], [1.917, 5.953, 7.791], [3.85, 1.557, 8.543], [6.113, 4.17, 6.292], [2.228, 1.678, 12.029], [9.285, 6.695, 9.028], [2.454, 4.13, 14.607], [9.989, 9.285, 19.144], [1.891, 1.73, 6.186], [5.171, 9.845, 7.472], [1.94, 1.998, 10.464], [8.015, 0.734, 7.002], [0.844, 2.901, 6.691], [8.482, 7.028, 13.559], [9.223, 9.119, 5.836], [2.683, 10.059, 7.618], [0.941, 3.118, 8.304], [0.143, 9.652, 9.377], [8.312, 7.93, 9.069], [2.395, 0.167, 6.131], [3.005, 5.464, 12.323], [10.149, 3.77, 13.926], [8.362, 2.306, 6.823], [10.503, 0.772, 9.227], [4.749, 7.971, 5.414], [0.517, 7.113, 5.953], [4.431, 6.442, 5.799], [3.662, 8.192, 16.069], [0.293, 8.938, 7.951], [10.003, 3.057, 10.518], [5.069, 9.499, 5.873], [7.993, 0.079, 17.086], [0.841, 0.53, 19.618], [9.602, 1.137, 16.978], [4.026, 9.24, 22.965], [5.143, 7.491, 23.254], [6.508, 0.488, 24.726], [0.652, 3.605, 16.529], [4.024, 5.745, 22.965], [5.141, 0.49, 23.251], [7.739, 7.314, 20.324], [7.229, 9.916, 19.817], [7.807, 9.234, 24.354], [4.026, 2.242, 22.963], [1.551, 7.8, 17.545], [9.276, 5.737, 22.966], [6.552, 2.234, 22.768], [8.951, 0.484, 24.776], [9.942, 6.034, 18.993], [8.807, 5.746, 20.724], [2.558, 9.238, 24.358], [0.734, 7.6, 19.307], [3.702, 3.992, 24.778], [6.81, 5.528, 17.314], [5.79, 1.642, 13.921], [8.951, 3.983, 24.775], [5.14, 3.993, 23.251], [8.956, 7.486, 24.782], [7.803, 2.234, 24.352], [6.334, 10.236, 18.157], [10.136, 7.463, 21.168], [2.85, 0.18, 12.09], [2.555, 2.241, 24.353], [2.757, 9.331, 17.538], [1.259, 3.991, 24.727], [9.277, 9.234, 22.965], [3.814, 9.252, 20.793], [4.796, 7.661, 21.17], [10.395, 7.486, 23.257], [10.391, 3.986, 23.252], [1.306, 9.229, 22.774], [7.806, 5.735, 24.354], [10.127, 0.297, 21.157], [8.719, 9.125, 20.752], [3.707, 7.493, 24.784], [10.104, 4.026, 18.352], [8.086, 4.256, 19.438], [4.443, 9.201, 18.853], [4.979, 4.366, 13.75], [6.554, 9.232, 22.77], [6.514, 7.486, 24.728], [4.39, 2.284, 20.205], [2.717, 1.535, 19.573], [6.509, 3.989, 24.726], [2.555, 5.741, 24.357], [5.948, 1.638, 18.755], [1.302, 2.234, 22.77], [3.724, 3.934, 21.125], [6.756, 3.436, 18.06], [6.553, 5.736, 22.769], [1.274, 0.263, 17.453], [1.304, 5.735, 22.772], [10.265, 1.989, 18.772], [2.288, 6.608, 20.141], [3.701, 0.492, 24.776], [9.275, 2.233, 22.962], [2.05, 9.311, 19.72], [1.264, 7.485, 24.733], [1.26, 0.49, 24.727], [10.421, 4.333, 21.091], [1.937, 4.81, 20.793], [10.081, 1.307, 15.093], [10.391, 0.485, 23.252], [7.104, 10.197, 13.802], [3.076, 2.659, 16.959], [10.356, 5.517, 11.048], [1.532, 4.169, 18.949], [6.233, 8.425, 16.862], [6.419, 3.273, 14.457], [8.054, 6.735, 16.677], [3.3, 8.095, 11.86], [4.618, 10.451, 16.606], [9.405, 5.334, 16.485], [8.526, 2.833, 17.157], [0.878, 1.689, 12.88], [9.977, 6.474, 13.59], [8.345, 8.626, 13.521], [4.956, 6.47, 19.018], [4.904, 3.837, 18.808], [4.769, 0.472, 21.13], [7.979, 1.161, 10.647], [6.638, 10.167, 12.052], [0.508, 4.948, 15.173]]}, "run_times": ["melt and quench of 2 cells with the learned potential PET-MAD, 64 runs (164 atoms): 2,436 to 5,922 s each on 4 vCPUs (AMD EPYC, Intel Xeon).", "r²SCAN relaxation, 127 runs (164 atoms): 134 to 1,048 s each on 16 vCPUs (AMD EPYC, Intel Xeon).", "HSE06 single point, 4 runs (164 atoms): 400 to 877 s each on 16 vCPUs (AMD EPYC, Intel Xeon)."]}